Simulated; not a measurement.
{"formula": "Ca3Ni2O7", "space_group": "Cmc2_1", "property": "relaxed structure and formation energy", "method": {"name": "r²SCAN+U (U = 2.4 eV on Ni)", "program": "dft", "known_error": "On oxides and halides with a U in our tests, it missed measured formation enthalpies by 0.03 eV per atom and volumes by 1% on average. Its competing phases and elements may have used one too. Put on one zero, their energies agreed within 0.13 meV per atom in nine of ten, but about one magnetic run in fifty ended in another state."}, "notes": ["A learned potential took the relaxation's first steps, and DFT finished it. No distortion of lower symmetry was looked for, except any that an order of spins or orbitals brings, so the crystal may be unstable against one.", "The hull is built from a list of measured and predicted phases of these elements, in the same method. Most of those were relaxed by a learned potential and then loosely by DFT, which in a few left the potential's cell as it was.", "The energies of the metals with a U, and of O₂, F₂ and Cl₂, each have a shift that is fitted to measured formation enthalpies.", "A label such as Ca1 counts that element's sites, in the structure's order.", "The formation energy is relative to fcc Ca, Ni's fitted energy and O₂'s fitted energy.", "r²SCAN+U can choose the wrong magnetic order, or give one to a crystal that really has none."], "caution": "Some of these results are doubtful; see the notes after them.", "values": {"formation_energy_eV_per_atom": -2.025, "energy_above_hull_meV_per_atom": 76, "band_gap_eV": 0.0, "states_at_fermi_level_per_eV_per_atom": 0.14, "unenhanced_sommerfeld_coefficient_mJ_per_K2_per_mol_of_atoms": 0.32, "density_g_per_cm3": 4.42, "volume_Å3_per_atom": 10.95, "magnetic_order": "ferrimagnetic", "kind_of_order_is_decided_in_this_method": false, "net_moment_μB_per_formula_unit": 0.0, "dimensions_of_bonding": 3, "is_polar": true, "nearest_neighbours_Å": {"Ni–O": 1.88, "Ca–O": 2.25}, "neighbours": {"Ca1": "10 O (8 at 2.30 to 2.58 and 2 at 2.92 to 2.97 Å) [2 more O at 3.15 Å]", "Ca2": "8 O (6 at 2.25 to 2.47 and 2 at 2.83 to 2.89 Å) [1 more O at 3.00 Å]", "Ni": "6 O at 1.88 to 1.91 Å [NiO₆ octahedron, angles 86 to 94°]", "O1": "2 Ni at 1.91 Å (157° apart) and 4 Ca (2 at 2.30 to 2.39 and 2 at 2.92 to 2.97 Å)", "O2 and O3": "2 Ni at 1.89 to 1.90 Å (155 to 157° apart) and 3 Ca at 2.25 to 2.58 Å", "O4": "1 Ni at 1.88 Å and 5 Ca (3 at 2.31 to 2.44 and 2 at 2.83 to 2.89 Å)"}, "shortest_distances_of_other_pairs_Å": {"Ca–Ni": 2.96, "Ca–Ca": 3.58, "Ni–Ni": 3.7}, "lowest_mixture_of_other_formulas": [{"formula": "Ca3Ni2O6", "space_group": "R-3c", "share_of_atoms": 0.516, "formation_energy_eV_per_atom": -2.285, "structure_is_by_analogy": true}, {"formula": "CaO2", "space_group": "C2/c", "share_of_atoms": 0.328, "formation_energy_eV_per_atom": -2.259, "structure_is_from": "OQMD"}, {"formula": "Ni7O8", "space_group": "Fm-3m", "share_of_atoms": 0.156, "formation_energy_eV_per_atom": -1.166, "structure_is_from": "our own calculations"}], "energy_above_that_mixture_meV_per_atom": 76}, "structure": {"cell": {"a": 19.141, "b": 5.238, "c": 5.245}, "sites": [["Ca", "4a", 0, 0.2416, 0], ["Ca", "8b", 0.1855, 0.2438, 0.0815], ["Ni", "8b", 0.0975, 0.2494, 0.5448], ["O", "4a", 0, 0.3225, 0.5506], ["O", "8b", 0.0833, 0.0399, 0.2548], ["O", "8b", 0.1112, 0.4628, 0.8301], ["O", "8b", 0.1953, 0.206, 0.5437]], "relaxed_in": "r²SCAN+U (U = 2.4 eV on Ni)", "before_relaxation": {"source": "a calculated one from the Materials Project", "space_group": "Cmc2_1", "cell": {"a": 19.255, "b": 5.343, "c": 5.371}, "sites": [["Ca", "4a", 0, 0.2375, 0], ["Ca", "8b", 0.1847, 0.2426, 0.0892], ["Ni", "8b", 0.0977, 0.2493, 0.5474], ["O", "4a", 0, 0.3276, 0.5579], ["O", "8b", 0.0831, 0.0424, 0.2571], ["O", "8b", 0.1125, 0.4619, 0.8319], ["O", "8b", 0.1966, 0.2025, 0.5455]]}}, "notes_on_the_results": {"notes": ["The states at the Fermi level are averaged over about 0.1 eV. Its bands overlap so little that this average may be what gives it most of them, so they and the Sommerfeld coefficient are only rough.", "Through its 10 O, Ca1 shares faces with 2 Ca and 4 Ni, edges with 4 Ca and 4 Ni, and corners with 8 Ca. Through its 8 O, Ca2 shares faces with 2 Ca and 2 Ni, edges with 7 Ca and 2 Ni, and corners with 6 Ca and 1 Ni. Through its 6 O, Ni shares faces with 4 Ca, edges with 4 Ca, and corners with 1 Ca and 5 Ni (Ni–O–Ni 155 to 157°).", "Another structure of this formula, one built by analogy with a form of Ca₃Mn₂O₇, in space group Cmcm, lies 6 meV per atom above the crystal.", "The relaxed crystal is itself among the listed phases, one from Alexandria.", "The magnetic order is undecided, since the lowest states are too close to rank with confidence.", "Occupations of the d shells' natural orbitals, out of 1 for each spin, with U = 2.4 eV on Ni: Ni, majority 1.00, 0.99 × 2, 0.72, 0.67 and minority 1.00 × 2, 0.99, 0.40, 0.35.", "The electrons with a U may settle in several states, and this is the lowest that a search found in this cell.", "It has no gap, as the valence and conduction bands overlap, by at least 0.03 eV.", "The crystal comes out as a metal with its U, which suits insulators: a U favours moments, and an order of charges or orbitals that would open a gap can be missed."]}, "run_times": {"relaxation_and_ground_state": ["The learned potential PET-OMat, first guess at the structure, which DFT may not use (24 atoms): 11 s on 4 vCPUs (AMD EPYC).", "r²SCAN+U single point, 19 runs (24 atoms): from 24 s (20 k-points, spin-polarised, light settings) to 75 s (36 k-points, spin-polarised) on 4 vCPUs, summing to 15 min.", "r²SCAN+U single point, 22 runs (spin-polarised): from 19 s (24 atoms, 100 k-points, light settings) to 3.2 min (48 atoms, 50 k-points, light settings) on 16 vCPUs, summing to 21 min.", "r²SCAN+U search for the lowest filling of the orbitals, 3 runs (24 atoms, 15 k-points, spin-polarised, light settings): 36 s to 1.8 min each on 4 vCPUs, summing to 3.5 min.", "r²SCAN+U relaxation, 2 runs (24 atoms, 189 k-points, spin-polarised, 6 steps): 69 to 88 s each on 16 vCPUs (AMD EPYC).", "r²SCAN+U single point (24 atoms, 100 k-points, spin-polarised, light settings): 77 s on 16 vCPUs (AMD EPYC).", "r²SCAN+U single point with band energies, 4 runs (24 atoms, 336 k-points, spin-polarised): from 47 s (bands at 4 k-points) to 97 s (bands at 152 k-points) on 16 vCPUs (AMD EPYC), summing to 4.9 min.", "Together these used 9.1 vCPU-hours."]}}